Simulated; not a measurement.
{"formula": "BiMg2FeO6", "space_group": "R3", "property": "surface energy and band edges", "of": {"face": "(1 0 -1 4)", "terminations": ["2 O, with 2 Mg at 0.34 Å beneath it as cut", "2 O, with 2 O at 0.85 Å and BiFe at 1.17 Å beneath it as cut"]}, "method": {"name": "r²SCAN+U (U = 2.5 eV on Fe) on a slab", "program": "dft"}, "notes": ["The slab's two sides differ, so its energy and stress are their means, and any pair of numbers is in the order of the terminations.", "With a U, the d or f electrons at a face may have several states, and no other was sought.", "The slab is bare and stoichiometric. A learned potential (PET-OMat) chose its cut.", "The values leave out spin–orbit coupling.", "The remaining notes are on the crystal's structure and ground state.", "In our tests on oxides, the gap in r²SCAN with a U missed measured ones by 0.5 eV on average, and was about as often too wide as too narrow.", "r²SCAN+U can choose the wrong magnetic order, or give one to a crystal that really has none."], "caution": "Some of these results are doubtful; see the notes after them.", "structure": {"cell": {"a": 5.235, "c": 14.054}, "sites": [["Bi", "3a", 0, 0, 0], ["Mg", "3a", 0, 0, 0.2082], ["Mg", "3a", 0, 0, 0.7088], ["Fe", "3a", 0, 0, 0.4973], ["O", "9b", 0.0091, 0.6986, 0.1042], ["O", "9b", 0.0391, 0.3707, 0.2687]], "relaxed_in": "r²SCAN+U (U = 2.5 eV on Fe)", "starting_structure": "a calculated one from the Alexandria database", "slab": {"atoms": 60, "thickness_A": 16.7, "surface_cell": {"a": 5.24, "b": 7.65, "gamma": 90.0}}}, "values": {"mean_surface_energy_J_per_m2": null, "ionisation_energy_eV": null, "electron_affinity_eV": null}, "ground_state": {"method": "r²SCAN+U", "program": "dft", "energy_above_hull_meV_per_atom": 21, "magnetic_order": "antiferromagnetic"}, "notes_on_the_results": {"notes": ["As cut, the slab has an electric field inside, from a polar cut or from charge that passes between its sides, and it wasn't relaxed. Another termination of this face needn't have one. Such a field tilts a slab's levels, and makes its energy depend on its thickness. So its figures are unreliable, and none is given as a value.", "The cut breaks 10.0 Mg–O (2.15 to 2.17 Å), 5.0 Bi–O (2.07 to 2.17 Å) and 5.0 Fe–O (1.97 to 2.13 Å) bonds per nm², for the two new faces together."], "on_the_method": {"known_error": "None applies, since it gives no value."}}, "run_times": {"this_property": ["The learned potential PET-OMat, first guess at the structure, which DFT may not use (20 atoms): 10 s on 4 vCPUs (AMD EPYC).", "The learned potential PET-OMat, screening and relaxations of candidate slabs, 6 runs: from 67 s (at most 96 atoms, 1 face) to 6.5 min (at most 200 atoms, 6 faces) on 16 vCPUs, summing to 17 min.", "r²SCAN+U single point, 34 runs (spin-polarised): from 13 s (20 atoms, 66 k-points) to 87 min (100 atoms, 66 k-points, cell with vacuum) on 16 vCPUs, summing to 5.0 h.", "r²SCAN+U single point, 2 runs (160 atoms, 30 k-points, spin-polarised, cell with vacuum): 10 min each on 32 vCPUs (Intel Xeon).", "r²SCAN+U relaxation in a fixed cell, 5 runs (spin-polarised, cell with vacuum): from 86 s (40 atoms, 12 k-points, 6 steps) to 6.5 min (60 atoms, 49 k-points, 6 steps) on 16 vCPUs (Intel Xeon), summing to 20 min.", "r²SCAN+U relaxation in a fixed cell (160 atoms, 16 k-points, spin-polarised, cell with vacuum, 7 steps): 7.5 min on 32 vCPUs (Intel Xeon).", "r²SCAN+U single point with band energies (60 atoms, 110 k-points, bands at 38 k-points, spin-polarised, cell with vacuum): 8.0 min on 16 vCPUs (Intel Xeon).", "r²SCAN+U single point with band energies (20 atoms, 32 k-points, bands at 1 k-point, spin-polarised): 56 s on 4 vCPUs (Intel Xeon).", "r²SCAN+U single point with band energies (160 atoms, 30 k-points, bands at 14 k-points, spin-polarised, cell with vacuum): 12 min on 32 vCPUs (Intel Xeon).", "HSE06 single point with band energies (20 atoms, 32 k-points, bands at 1 k-point, spin-polarised): 58 s on 16 vCPUs (AMD EPYC).", "HSE06 single point, 2 runs (spin-polarised, cell with vacuum): 2.6 min (40 atoms, 16 k-points) and 26 min (100 atoms, 6 k-points) on 16 vCPUs.", "Together these used 121 vCPU-hours.", "These runs were for 9 cuts of its faces together."]}}